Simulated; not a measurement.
{"formula": "HfMn2", "space_group": "P6_3/mmc", "property": "relaxed structure and ground state", "method": {"name": "LDA", "program": "dft", "in_general": "The crystal is relaxed with density functional theory in a plane-wave PAW code, using LDA, the local density approximation, with spin. DFT starts from a learned potential's guess (PET-MAD or PET-OMat) where that lies near the starting structure, and from the starting structure too where the guess goes far. A few collinear magnetic orders are tried wherever a moment survives, and the relaxation keeps the starting symmetry unless such an order lowers it. All this is at 0 K, for perfectly ordered crystals, without zero-point energy, spin–orbit coupling, a Hubbard U or long-range dispersion forces.", "caveats": ["Its PAW files were made for PBE, and in tests two programs' LDA formation energies typically differed by 0.01 eV per atom, and by 0.02 in oxides."]}, "values": {"volume_Å3_per_atom": 13.11, "density_g_per_cm3": 12.18, "formation_energy_eV_per_atom": -0.245, "band_gap_eV": 0.0, "magnetic_order": "none"}, "structure": {"cell": {"a": 4.777, "c": 7.959}, "sites": [["Hf", "4f", "1/3", "2/3", 0.0631], ["Mn", "2a", 0, 0, 0], ["Mn", "6h", 0.8291, 0.6582, 0.25]], "relaxed_in": "LDA", "starting_structure": "a measured one from the Crystallography Open Database", "before_relaxation": {"space_group": "P6_3/mmc", "cell": {"a": 4.995, "c": 8.213}, "sites": [["Hf", "4f", "1/3", "2/3", 0.063], ["Mn", "2a", 0, 0, 0], ["Mn", "6h", 0.833, 0.666, 0.25]]}}, "measured": ["Measured at an unlisted temperature: a = 4.995 Å and c = 8.213 Å (Wernick and Haszko, Journal of Physics and Chemistry of Solids 18, 207, 1961; COD 1523075). The relaxed volume is 11.4% smaller. In the measured cell, the relaxed fractional coordinates put every atom within 0.04 Å of its measured place."], "notes_on_the_results": {"notes": ["Relaxed HfMn₂: space group P6_3/mmc, 12 atoms in the primitive cell, 13.11 Å³ per atom, 12.18 g/cm³", "Neighbours: Hf has 12 Mn (3 at 2.80, 6 at 2.81 and 3 at 2.83 Å) and 4 Hf (3 at 2.94 and 1 at 2.97 Å). Mn1 has 6 Mn at 2.44 Å and 6 Hf at 2.80 Å [icosahedron]. Mn2 has 6 Mn (2 at 2.33, 2 at 2.44 and 2 at 2.45 Å) and 6 Hf (4 at 2.81 and 2 at 2.83 Å) [icosahedron].", "Formation energy: −0.245 eV per atom, from hcp Hf (space group P6_3/mmc) and α-Mn (space group I-43m).", "Magnetism: no moments. No lower state came from starting with parallel or opposed spins. The first, coarse run had moments, which died in the relaxation.", "Band gap (LDA): none, so it is a metal. The density of states at the Fermi level, averaged over about 0.1 eV, is 1.31 per eV per atom."]}, "run_times": {"this_calculation": ["LDA single point, 17 runs: from 5 s (12 atoms, 320 k-points, light settings) to 8.6 min (24 atoms, 192 k-points, spin-polarised, light settings) on 4 vCPUs, summing to 16 min.", "LDA single point, 6 runs (spin-polarised, light settings): from 18 s (12 atoms, 320 k-points) to 62 s (24 atoms, 160 k-points) on 16 vCPUs (AMD EPYC), summing to 2.8 min.", "LDA relaxation, 6 runs (12 atoms, 320 k-points, spin-polarised): from 9 s (5 steps) to 42 s (7 steps) on 16 vCPUs, summing to 2.2 min.", "LDA single point, 2 runs (12 atoms, 245 k-points, spin-polarised, light settings): 35 to 56 s each on 4 vCPUs.", "LDA single point, 2 runs (spin-polarised, light settings): 49 s (12 atoms, 245 k-points) and 1.9 min (24 atoms, 120 k-points) on 16 vCPUs.", "LDA single point with band energies (12 atoms, 320 k-points, bands at 138 k-points): 29 s on 4 vCPUs (Intel Xeon).", "Together these used 3.2 vCPU-hours."]}}